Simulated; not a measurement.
{"case": "La in place of Si at the interface of SiO₂ on Si(111), abrupt model", "method": "The results below are calculated by density functional theory, and not measured. Each follows the name of its functional. The learned potential PET-MAD relaxed 260 starting structures. From its lowest, undistorted sites, forms found in other regions and displacements of the best, r²SCAN in our DFT code (PAW, 500 eV, Gaussian smearing of 0.1 eV) relaxed 41 to 0.02 eV/Å on a shifted 3×3 k-mesh, and gave the listed sites' values on 6×6. The slab has a dipole correction. Its two ends are held, at the distance that PET-MAD's relaxation or else the clean cell gave, unless r²SCAN's stress across it was over 0.3 GPa and so reset that. HSE06, also in our DFT code, ran on the whole cell at r²SCAN's structures. Its value is its difference from r²SCAN on 3×3, added to r²SCAN's. Taking that on 2×2 instead moves the energies and shifts that are given by up to 0.02 eV. For the lower density, only each region's lowest site, and any undistorted rival of a distorted one, were relaxed again by r²SCAN in a wider cell, with spin where they had it and values on 3×3. The meshes leave a change of under about 0.03 eV between the densities unresolved. A site has spin only where a moment is given. Nothing has spin–orbit coupling.", "check_against_measurements": "This method failed its check against measurements: at Si/SiO₂, r²SCAN missed six segregation energies from silicon's interior by 0.46 eV (root mean square), binding all five donors and acceptors 0.4 to 0.5 eV too weakly, and HSE06 did no better. Four energies that involve the oxide's interior put the dopant 2.5 to 4.6 eV too high there, and five potential steps missed measured changes in the band offset, mostly at unknown densities of dopant, by 1.06 eV, against 0.64 eV for guessing no change. No measurement tested the offsets themselves, which site is lowest, or any interface but SiO₂ on Si and on SiC.", "numerical_checks": "In 13 cases at insulators, r²SCAN single points in VASP came within 0.06 eV of our DFT code's for one segregation energy each and any shift, and a finer k-mesh moved those by up to 0.03 eV. A longer search found one lower site for that energy, of N by 0.18 eV, and a form of Se in Si that only a dense sheet can take.", "limits": "This is one ordered interface at 0 K, with one dopant atom in each cell. It has no steps, dislocations, vacancies, clusters or second phases, which can dominate a real sample, and nothing tests whether so much of the dopant would dissolve.", "interface": "Calculated figures here are r²SCAN's, unless another method is named. The slab has 30 Å of Si(111), at r²SCAN's lattice constant (a = 5.444 Å), under 14 Å of SiO₂. The oxide is one small network of SiO₄ tetrahedra, of about 2.4 g/cm³ on average, which stands in for the glass but repeats with the cell. The middle of its widest cage is about 2.8 Å from the nearest atom. No bond dangles, and hydrogen closes both outer faces. The cell has four Si atoms that bond both to O and to the semiconductor, with which they are counted. They lie in one plane, and each has one O neighbour. It is from 256 networks that were annealed by switching bonds under a model of springs. Of the denser ones with this bonding, the learned potential PET-MAD picked and annealed four of low energy, and r²SCAN's energies chose among those. A real interface has many local structures, and this is only one. It was relaxed in r²SCAN with its top free, and its outer atoms at both ends are held from then on. Two dozen coolings of 3 ps with PET-MAD, which began at 700 to 1900 K, reached no lower structure (by more than 0.015 eV, once r²SCAN had relaxed the nearest).", "definitions": "The segregation energy is that of the cell with La on the lowest site found at the interface, less that with it on the lowest found in one side's interior, both in place of Si. It is negative where the dopant prefers the interface, which reaches from about 4.3 Å under the boundary to 2.9 Å over it. The boundary is the height at which Si, below, meets SiO₂. The energies in sites count from that lowest site at the interface. Every cell is neutral and has one dopant, so in an interior too the dopants form a sheet. Its carriers can pass to the other side, 1 to 2 nm away, so that reference isn't a bulk crystal's at a set Fermi level. The shift, or potential step, is the rise that the dopant gives to the bands of SiO₂ against those of Si, from the electrostatic potential at each side's deep atoms. La was also tried in place of O or as an interstitial, with DFT only where the potential put that near the lowest. Sites that replace different atoms are compared at the chemical potentials that the crystals Si and SiO₂ set, which is the oxygen-poor limit, with silica or germania in the quartz form.", "warnings": ["Some of these results are doubtful; see the notes after them."], "dopant_density_in_1e14_per_cm2": 1.95, "segregation_energy_eV": {"from the interior of Si": {"r2SCAN": null, "HSE06": null}, "from the interior of SiO₂": {"r2SCAN": null, "HSE06": null}}, "potential_step_eV": {"r2SCAN": 0.31, "HSE06": 0.3}, "lowest_site_at_the_interface": {"relaxed_in": "r2SCAN", "place": "the interface", "sort": "in place of Si", "height_over_the_boundary_A": 2.4, "neighbours": "7 O at 2.23 to 3.10 Å", "replaces_atom": 100, "moved_off_that_site_A": 0.7, "largest_move_of_another_atom_A": 1.0}, "partition_energy_eV": {"inside SiO₂ less inside Si": {"r2SCAN": null, "HSE06": null}}, "at_a_lower_density_in_r2SCAN": {"dopant_density_in_1e14_per_cm2": 0.49, "segregation_energy_eV": {"from the interior of Si": -3.31, "from the interior of SiO₂": null}, "potential_step_eV": 0.25, "neighbours_at_the_interface": "5 O at 2.25 to 3.10 Å"}, "sites": [{"relaxed_in": "r2SCAN", "place": "the interior of Si", "sort": "in place of Si", "height_over_the_boundary_A": -13.4, "neighbours": "8 Si at 2.87 to 3.33 Å", "replaces_atom": 33, "moved_off_that_site_A": 1.0, "an_atom_beside_it_bonds_to_one_beside_its_copy_in_the_next_cell": true, "largest_move_of_another_atom_A": 0.9, "counts_as_the_interface": false, "energy_eV": {"r2SCAN": 1.74, "HSE06": 1.49}}, {"relaxed_in": "r2SCAN", "place": "the interior of Si", "sort": "in place of Si", "height_over_the_boundary_A": -13.4, "neighbours": "8 Si at 2.85 to 3.37 Å", "replaces_atom": 33, "moved_off_that_site_A": 1.0, "an_atom_beside_it_bonds_to_one_beside_its_copy_in_the_next_cell": true, "largest_move_of_another_atom_A": 0.8, "counts_as_the_interface": false, "energy_eV": {"r2SCAN": 1.76}}, {"relaxed_in": "r2SCAN", "place": "the sixth atomic layer of Si", "sort": "in place of Si", "height_over_the_boundary_A": -7.9, "neighbours": "8 Si at 2.83 to 3.38 Å", "replaces_atom": 22, "moved_off_that_site_A": 1.0, "an_atom_beside_it_bonds_to_one_beside_its_copy_in_the_next_cell": true, "largest_move_of_another_atom_A": 0.8, "counts_as_the_interface": false, "energy_eV": {"r2SCAN": 1.65}, "raises_the_upper_ends_levels_against_the_lowers_by_eV": {"r2SCAN": -0.28}}, {"relaxed_in": "r2SCAN", "place": "the third atomic layer of Si", "sort": "in place of Si", "height_over_the_boundary_A": -3.8, "neighbours": "9 Si at 2.95 to 3.52 Å", "replaces_atom": 11, "moved_off_that_site_A": 1.0, "an_atom_beside_it_bonds_to_one_beside_its_copy_in_the_next_cell": true, "largest_move_of_another_atom_A": 1.0, "counts_as_the_interface": true, "energy_eV": {"r2SCAN": 1.5}, "potential_step_eV": {"r2SCAN": null}}, {"relaxed_in": "r2SCAN", "place": "the first atomic layer of Si", "sort": "in place of Si", "height_over_the_boundary_A": -0.6, "neighbours": "3 O at 2.10 to 3.28 Å and 6 Si at 2.96 to 3.38 Å", "replaces_atom": 1, "moved_off_that_site_A": 1.1, "an_atom_beside_it_bonds_to_one_beside_its_copy_in_the_next_cell": true, "largest_move_of_another_atom_A": 0.9, "counts_as_the_interface": true, "energy_eV": {"r2SCAN": 0.79}, "potential_step_eV": {"r2SCAN": null}}, {"relaxed_in": "r2SCAN", "place": "the interface", "sort": "in place of Si", "height_over_the_boundary_A": 2.4, "neighbours": "7 O at 2.23 to 3.10 Å", "replaces_atom": 100, "moved_off_that_site_A": 0.7, "largest_move_of_another_atom_A": 1.0, "counts_as_the_interface": true, "energy_eV": {"r2SCAN": 0.0, "HSE06": 0.0}, "potential_step_eV": {"r2SCAN": 0.31, "HSE06": 0.3}}, {"relaxed_in": "r2SCAN", "place": "the interface", "sort": "in place of Si", "height_over_the_boundary_A": 2.7, "neighbours": "6 O at 2.19 to 2.93 Å", "replaces_atom": 96, "moved_off_that_site_A": 0.8, "largest_move_of_another_atom_A": 1.0, "counts_as_the_interface": true, "energy_eV": {"r2SCAN": 0.62}, "potential_step_eV": {"r2SCAN": 1.72}}, {"relaxed_in": "r2SCAN", "place": "the interface", "sort": "in place of Si", "height_over_the_boundary_A": 3.1, "neighbours": "7 O at 2.24 to 3.05 Å", "replaces_atom": 90, "moved_off_that_site_A": 0.8, "largest_move_of_another_atom_A": 1.0, "counts_as_the_interface": true, "energy_eV": {"r2SCAN": 0.79}, "potential_step_eV": {"r2SCAN": 1.0}}, {"relaxed_in": "r2SCAN", "place": "the interior of SiO₂", "sort": "in place of Si", "height_over_the_boundary_A": 8.6, "neighbours": "5 O at 2.19 to 2.95 Å", "replaces_atom": 88, "moved_off_that_site_A": 0.9, "largest_move_of_another_atom_A": 1.1, "moment_muB": {"r2SCAN": 0.7}, "counts_as_the_interface": false, "energy_eV": {"r2SCAN": 2.9}, "raises_the_upper_ends_levels_against_the_lowers_by_eV": {"r2SCAN": 2.41}}, {"relaxed_in": "r2SCAN", "place": "the interior of SiO₂", "sort": "in place of Si", "height_over_the_boundary_A": 8.7, "neighbours": "4 O at 2.18 to 2.24 Å", "replaces_atom": 88, "largest_move_of_another_atom_A": 1.5, "moment_muB": {"r2SCAN": 0.7}, "counts_as_the_interface": false, "energy_eV": {"r2SCAN": 2.87}, "raises_the_upper_ends_levels_against_the_lowers_by_eV": {"r2SCAN": 2.32}}, {"relaxed_in": "r2SCAN", "place": "the interior of SiO₂", "sort": "in place of O", "height_over_the_boundary_A": 9.0, "neighbours": "4 O at 2.69 to 2.98 Å and 2 Si at 2.77 to 2.91 Å", "replaces_atom": 108, "moved_off_that_site_A": 2.0, "moment_muB": {"r2SCAN": 0.9}, "counts_as_the_interface": false, "energy_eV": {"r2SCAN": 2.83}, "raises_the_upper_ends_levels_against_the_lowers_by_eV": {"r2SCAN": -2.3}}], "change_in_an_electrons_potential_energy": {"about": "In r²SCAN, with the dopant on that lowest site: the median over the other atoms in slices of 4 Å, against the deep atoms of Si.", "height_over_the_boundary_A": [-29, -26, -22, -18, -14, -11, -6, -2, 2, 6, 10, 13], "eV": [-0.01, -0.01, 0.0, 0.01, 0.02, 0.04, 0.08, 0.19, 1.24, 0.28, 0.34, 0.31]}, "why_null": ["For r²SCAN's segregation energy from Si, HSE06's segregation energy from Si and a shift in sites: a site's form may exist only in a dense sheet, and no wider cell bore it out.", "For r²SCAN's segregation energy from SiO₂, HSE06's segregation energy from SiO₂, r²SCAN's partition energy, HSE06's partition energy and the lower density's energy from SiO₂: inside SiO₂ the dopant trades charge with Si, so that its energy there is largely that of charging the slab, and depends on its depth."], "structures": {"about": "Cartesian positions in Å, both relaxed in r²SCAN. The doped one has the lowest site at the interface, and began from PET-MAD's relaxed structure. Atoms count from 1.", "cell": [[7.6995, 0.0, 0.0], [-3.8497, 6.668, 0.0], [0.0, 0.0, 59.3645]], "boundary_z": 37.83, "held_atoms": [73, 74, 75, 76, 77, 78, 79, 80, 81, 82, 83, 84, 85, 87, 95, 97, 102, 103, 104, 105, 106, 133, 135, 136, 137], "clean": ["Si -0.003 0.026 36.989", "Si 1.909 3.301 36.971", "Si -1.857 3.451 37.050", "Si -0.095 6.568 37.022", "Si 0.038 4.425 36.076", "Si 3.847 4.451 36.265", "Si 5.708 1.147 36.424", "Si 1.915 1.099 36.168", "Si 0.008 4.441 33.764", "Si 3.843 4.448 33.896", "Si 5.740 1.131 33.997", "Si 1.921 1.112 33.829", "Si 3.852 2.231 33.096", "Si 1.938 5.596 33.103", "Si -1.942 5.554 33.063", "Si -0.036 2.196 33.088", "Si 3.852 2.227 30.738", "Si 1.931 5.580 30.741", "Si -1.939 5.557 30.711", "Si -0.023 2.209 30.729", "Si 7.694 0.002 29.917", "Si 1.913 3.341 29.978", "Si 5.767 3.334 29.932", "Si 3.845 0.005 29.950", "Si 7.693 0.003 27.568", "Si 1.916 3.339 27.609", "Si 5.768 3.335 27.578", "Si 3.845 0.004 27.591", "Si -0.004 4.449 26.805", "Si 3.838 4.444 26.799", "Si 5.766 1.114 26.792", "Si 1.921 1.120 26.804", "Si -0.004 4.448 24.446", "Si 3.841 4.445 24.442", "Si 5.767 1.114 24.437", "Si 1.921 1.117 24.445", "Si 3.843 2.225 23.651", "Si 1.918 5.559 23.653", "Si -1.931 5.560 23.663", "Si -0.005 2.226 23.657", "Si 3.845 2.225 21.294", "Si 1.920 5.558 21.296", "Si -1.930 5.559 21.303", "Si -0.004 2.225 21.299", "Si -0.004 0.002 20.513", "Si 1.919 3.336 20.510", "Si -1.929 3.337 20.513", "Si 3.844 0.002 20.512", "Si -0.003 0.002 18.155", "Si 1.921 3.336 18.153", "Si -1.928 3.336 18.155", "Si 3.845 0.001 18.154", "Si -0.004 4.447 17.367", "Si 3.846 4.447 17.368", "Si 5.771 1.113 17.369", "Si 1.921 1.113 17.367", "Si -0.003 4.447 15.009", "Si 3.847 4.447 15.010", "Si 5.772 1.113 15.011", "Si 1.922 1.113 15.010", "Si 3.847 2.224 14.224", "Si 1.922 5.558 14.224", "Si -1.928 5.558 14.223", "Si -0.003 2.224 14.224", "Si 3.848 2.223 11.867", "Si 1.923 5.558 11.867", "Si -1.927 5.557 11.866", "Si -0.002 2.223 11.867", "Si 7.698 0.001 11.080", "Si 1.923 3.335 11.080", "Si 5.773 3.335 11.080", "Si 3.848 0.001 11.080", "Si 0.000 0.000 8.728", "Si 1.925 3.334 8.728", "Si -1.925 3.334 8.728", "Si 3.850 0.000 8.728", "Si 0.000 4.445 7.942", "Si 3.850 4.445 7.942", "Si 5.775 1.111 7.942", "Si 1.925 1.111 7.942", "H 0.000 4.445 6.457", "H 3.850 4.445 6.457", "H 5.775 1.111 6.457", "H 1.925 1.111 6.457", "Si 2.287 1.168 51.659", "Si 2.491 3.436 44.731", "Si 1.581 5.508 50.801", "Si 3.311 1.171 46.487", "Si -0.495 3.458 43.922", "Si 3.984 6.159 40.111", "Si -1.504 6.296 43.937", "Si 6.313 1.844 46.240", "Si -1.431 3.344 48.886", "Si 3.271 2.044 42.216", "Si -0.104 3.111 51.699", "Si 1.782 3.826 40.104", "Si 3.868 3.603 50.452", "Si -0.815 6.386 49.168", "Si 3.232 6.323 44.504", "Si -0.975 5.029 39.561", "Si 6.200 1.301 42.102", "H -1.187 3.105 52.683", "H 4.755 4.374 51.335", "H 2.774 0.407 52.812", "H 2.295 6.449 51.670", "O 2.065 0.166 50.391", "O 0.715 6.342 49.714", "O -0.356 0.714 45.705", "O -2.202 5.630 40.468", "O 1.002 3.012 44.299", "O 2.234 2.674 41.144", "O 4.702 1.626 41.550", "O -0.373 6.230 38.627", "O 2.866 2.672 46.100", "O 1.775 3.212 38.610", "O 2.524 5.002 45.069", "O -0.909 2.472 47.642", "O 3.476 3.057 43.483", "O 0.186 0.079 38.617", "O 0.293 4.436 40.406", "O 2.616 4.533 50.013", "O 2.847 0.781 47.976", "O -1.190 4.918 48.621", "O -3.062 5.897 43.852", "O -1.621 3.825 38.657", "O -0.893 2.714 42.561", "O -0.567 5.029 43.649", "O 2.921 4.956 40.202", "O 2.675 0.153 45.421", "O 4.912 1.086 46.415", "O 6.100 0.307 43.385", "O -1.481 3.035 45.142", "O 0.621 4.569 51.729", "O 2.603 0.710 42.792", "O 3.382 2.294 51.261", "O 0.907 1.902 52.067", "O -0.637 2.844 50.195", "O 4.677 3.134 49.123", "O 7.243 0.670 41.044"], "doped": ["Si 0.022 -0.138 36.818", "Si 2.026 3.127 36.973", "Si -1.816 3.142 36.919", "Si 0.039 6.349 36.943", "Si 0.114 4.180 35.985", "Si 3.926 4.262 36.106", "Si 5.762 0.915 36.045", "Si 2.010 0.916 36.095", "Si 0.078 4.241 33.661", "Si 3.900 4.274 33.742", "Si 5.796 0.938 33.700", "Si 1.985 0.941 33.735", "Si 3.887 2.065 32.903", "Si 1.990 5.384 32.895", "Si -1.867 5.381 32.935", "Si 0.048 2.016 32.898", "Si 3.890 2.072 30.549", "Si 1.980 5.399 30.543", "Si -1.877 5.399 30.570", "Si 0.047 2.050 30.544", "Si 7.753 -0.164 29.750", "Si 1.965 3.178 29.756", "Si 5.822 3.179 29.770", "Si 3.895 -0.154 29.772", "Si 7.745 -0.142 27.395", "Si 1.963 3.196 27.400", "Si 5.816 3.198 27.410", "Si 3.890 -0.137 27.411", "Si 0.038 4.312 26.617", "Si 3.890 4.306 26.613", "Si 5.815 0.976 26.622", "Si 1.967 0.976 26.613", "Si 0.033 4.331 24.258", "Si 3.884 4.327 24.255", "Si 5.808 0.996 24.261", "Si 1.961 0.995 24.255", "Si 3.884 2.108 23.467", "Si 1.958 5.444 23.472", "Si -1.892 5.443 23.468", "Si 0.033 2.110 23.472", "Si 3.878 2.128 21.109", "Si 1.952 5.463 21.112", "Si -1.898 5.463 21.110", "Si 0.027 2.129 21.113", "Si 0.026 -0.091 20.324", "Si 1.951 3.243 20.324", "Si -1.898 3.243 20.322", "Si 3.876 -0.091 20.322", "Si 0.020 -0.071 17.965", "Si 1.945 3.263 17.965", "Si -1.904 3.263 17.964", "Si 3.871 -0.071 17.964", "Si 0.020 4.377 17.176", "Si 3.869 4.377 17.177", "Si 5.794 1.043 17.176", "Si 1.944 1.043 17.177", "Si 0.014 4.397 14.818", "Si 3.864 4.397 14.818", "Si 5.789 1.063 14.818", "Si 1.939 1.063 14.818", "Si 3.863 2.177 14.030", "Si 1.938 5.511 14.030", "Si -1.912 5.511 14.030", "Si 0.013 2.177 14.030", "Si 3.857 2.196 11.672", "Si 1.933 5.530 11.672", "Si -1.917 5.530 11.672", "Si 0.008 2.196 11.672", "Si 7.706 -0.024 10.884", "Si 1.931 3.310 10.884", "Si 5.781 3.310 10.884", "Si 3.856 -0.024 10.884", "Si 0.000 0.000 8.531", "Si 1.925 3.334 8.531", "Si -1.925 3.334 8.531", "Si 3.850 0.000 8.531", "Si 0.000 4.445 7.745", "Si 3.850 4.445 7.745", "Si 5.775 1.111 7.745", "Si 1.925 1.111 7.745", "H 0.000 4.445 6.260", "H 3.850 4.445 6.260", "H 5.775 1.111 6.260", "H 1.925 1.111 6.260", "Si 2.287 1.168 51.659", "Si 2.288 3.256 44.586", "Si 1.581 5.508 50.801", "Si 3.218 1.129 46.403", "Si -0.616 3.358 43.609", "Si 3.924 6.255 39.970", "Si -1.518 6.154 44.113", "Si 6.215 1.951 46.262", "Si -1.438 3.346 48.894", "Si 3.207 1.701 42.401", "Si -0.104 3.111 51.699", "Si 2.366 3.626 40.134", "Si 3.868 3.603 50.452", "Si -0.823 6.380 49.161", "Si 3.253 6.095 44.827", "La -0.965 4.676 40.174", "Si 6.110 0.909 42.179", "H -1.187 3.105 52.683", "H 4.755 4.374 51.335", "H 2.774 0.407 52.812", "H 2.295 6.449 51.670", "O 2.065 0.166 50.391", "O 0.710 6.340 49.706", "O -0.839 0.503 45.999", "O -2.311 6.457 40.508", "O 0.958 3.172 43.698", "O 2.872 2.339 40.984", "O 4.514 0.778 42.227", "O -0.023 6.054 38.496", "O 2.158 2.215 45.827", "O 1.999 3.124 38.602", "O 2.444 4.748 45.163", "O -0.874 2.548 47.622", "O 3.481 2.850 43.551", "O -0.104 0.038 38.418", "O 1.131 4.296 40.846", "O 2.616 4.534 50.011", "O 2.820 0.690 47.898", "O -1.225 4.917 48.652", "O -2.896 5.701 44.789", "O -1.686 3.236 38.497", "O -1.202 2.497 42.362", "O -0.951 4.901 43.251", "O 3.640 4.640 40.022", "O 3.317 -0.110 45.345", "O 4.639 1.844 46.458", "O 6.702 0.059 43.407", "O -1.253 2.949 45.021", "O 0.621 4.569 51.729", "O 2.110 0.712 43.092", "O 3.382 2.294 51.261", "O 0.907 1.902 52.067", "O -0.637 2.844 50.195", "O 4.675 3.113 49.134", "O 6.645 0.423 40.768"]}, "notes_on_the_results": {"warnings": ["The bands still bend where they're read, so that r²SCAN's shift changes by 0.10 eV across those layers.", "The doped cell has a partly filled band. So its step includes the band bending in Si by any carriers that balance the dopant's charge, and isn't a change in the band offset.", "On one or more of the main sites, an atom beside La bonds to one beside its copy in the next cell. A lone dopant may not be able to take that form, so any values at the lower density are the better guide."]}, "run_times": ["r²SCAN relaxation in our DFT code, 80 runs (139 to 140 atoms): 63 to 1,238 s each on 16 vCPUs (AMD EPYC).", "search of the dopant's sites with the learned potential PET-MAD (139 atoms): 761 s on 16 vCPUs (AMD EPYC).", "r²SCAN single point in our DFT code, 21 runs (2 to 139 atoms): 4 to 273 s each on 16 vCPUs (AMD EPYC).", "r²SCAN single point in our DFT code, 6 runs (139 to 556 atoms): 184 to 721 s each on 32 vCPUs (AMD EPYC).", "HSE06 single point in our DFT code, 6 runs (139 atoms): 75 to 207 s each on 16 vCPUs (AMD EPYC).", "r²SCAN relaxation in our DFT code, 3 runs (556 atoms): 221 to 1,543 s each on 32 vCPUs (AMD EPYC).", "r²SCAN band edges of a bulk crystal in our DFT code, 2 runs (2 atoms): 4 to 5 s each on 16 vCPUs (AMD EPYC).", "HSE06 band edges of a bulk crystal in our DFT code (2 atoms): 6 s on 16 vCPUs (AMD EPYC)."]}